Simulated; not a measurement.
{"series": "Guests put into the same voids of amorphous Ta₄N₅", "what_changes": "the guest", "about": "These values are gathered from the members' own records, and the series may have further members that aren't given here. A pair of members is compared in the methods that have both. The methods disagree on it if two put it in opposite orders, each by more than any stated margin, and it's otherwise too close to tell if one is within that margin. Signs are counted likewise. A percentage is null where the mean size is within the margin. Agreement between methods doesn't show that they're right.", "quantities": [{"quantity": "the mean solution energy of an extra atom that was put into a void, against its element, in eV", "methods_and_checks": ["Plane-wave PAW DFT, on paths that a learned potential proposed, in cells of 100 to 120 atoms that learned potentials quenched. The other methods are single points on them, and PBEsol's and RPBE's are scaled to their own volumes. This missed its check. It rests on three loose measurements of Cu's activation energy, with a mark of 25% on average. The last probably includes the energy of solution, and our mean top over the element is 58% under it. We found no value that we could use for amorphous Ta–N, Ta–Si–N, Ti–Si–N, W–N or a carbide. In 32 scored cases in metallic glasses the same barrier was on average 53% off, and too low in all. So these single hops' barriers and rates shouldn't be taken for those of long-range diffusion. No solution energy was checked. Sites differ, so in nitrides and carbides a case's mean solution energy has a standard error of about 0.24 eV (34% of its typical size), and its mean barrier one of 0.23 eV (18%). In other hosts those are 0.16 eV (26%) and 0.18 eV (16%)."], "members": [{"member": "Li", "note": "Its record has doubts on 2 of 6 places.", "r²SCAN": -0.99, "PBEsol": -1.18, "RPBE": -0.79}, {"member": "Be", "note": "Its record has doubts on 2 of 6 places.", "r²SCAN": -0.32, "PBEsol": -0.6, "RPBE": -0.24}, {"member": "B", "note": "Its record has doubts on 1 of 6 places.", "PBEsol": 0.05, "RPBE": 0.4}, {"member": "Na", "note": "Its record has doubts on 2 of 6 places.", "PBEsol": 0.14, "RPBE": 0.5}, {"member": "Mg", "note": "Its record has doubts on 3 of 6 places.", "PBEsol": -0.4, "RPBE": 0.13}, {"member": "Si", "note": "Its record has doubts on 2 of 6 places.", "PBEsol": 0.01, "RPBE": 0.47}, {"member": "P", "note": "In 2 of 6 places it took a host atom's site. Its record has doubts on 3 of 6 places.", "r²SCAN": -0.12, "PBEsol": -0.36, "RPBE": 0.12}, {"member": "K", "note": "Its record has doubts on 2 of 6 places.", "PBEsol": 0.47, "RPBE": 1.28}, {"member": "Ti", "note": "Its record has doubts on 4 of 6 places.", "PBEsol": -1.83, "RPBE": -1.16}, {"member": "V", "note": "Its record has doubts on 3 of 6 places.", "PBEsol": -0.48, "RPBE": 0.02}, {"member": "Cr"}, {"member": "Mn"}, {"member": "Fe"}, {"member": "Co"}, {"member": "Ni"}, {"member": "Cu", "note": "Its record has doubts on 2 of 6 places.", "PBEsol": 0.77, "RPBE": 1.14}, {"member": "Zn", "note": "Its record has doubts on 1 of 6 places.", "PBEsol": 0.86, "RPBE": 1.3}, {"member": "Ga", "note": "Its record has doubts on 2 of 6 places.", "PBEsol": 0.76, "RPBE": 1.22}, {"member": "Ge", "note": "Its record has doubts on 3 of 6 places.", "r²SCAN": 1.15, "PBEsol": 0.77, "RPBE": 1.23}, {"member": "Y", "note": "In 1 of 6 places it took a host atom's site. Its record has doubts on 1 of 6 places.", "r²SCAN": -1.95, "PBEsol": -2.29, "RPBE": -1.54}, {"member": "Zr", "note": "Its record has doubts on 3 of 6 places.", "PBEsol": -1.85, "RPBE": -1.06}, {"member": "Nb", "note": "Its record has doubts on 1 of 6 places.", "r²SCAN": -0.32, "PBEsol": -0.79, "RPBE": -0.03}, {"member": "Mo", "note": "Its record has doubts on 1 of 6 places.", "PBEsol": 0.16}, {"member": "Ru", "note": "Its record has doubts on 2 of 6 places.", "r²SCAN": 0.86, "PBEsol": 0.7, "RPBE": 1.03}, {"member": "Rh", "note": "Its record has doubts on 2 of 6 places.", "r²SCAN": 0.31, "PBEsol": 0.17, "RPBE": 0.44}, {"member": "Pd", "note": "Its record has doubts on 1 of 6 places.", "PBEsol": 0.35, "RPBE": 0.68}, {"member": "Ag", "note": "Its record has doubts on 2 of 6 places.", "r²SCAN": 1.32, "PBEsol": 1.06}, {"member": "In", "note": "Its record has doubts on 2 of 6 places.", "r²SCAN": 1.85, "RPBE": 2.1}, {"member": "Sn", "note": "Its record has doubts on 3 of 6 places.", "r²SCAN": 1.64, "PBEsol": 1.21, "RPBE": 1.79}, {"member": "Sb", "note": "Its record has doubts on 2 of 6 places.", "PBEsol": 1.18, "RPBE": 1.62}, {"member": "La"}, {"member": "Hf", "note": "Its record has doubts on 3 of 6 places.", "PBEsol": -1.66, "RPBE": -0.92}, {"member": "Ta"}, {"member": "W", "note": "Its record has doubts on 1 of 6 places.", "PBEsol": 0.86}, {"member": "Re", "note": "Its record has doubts on 2 of 6 places.", "PBEsol": 1.4, "RPBE": 1.71}, {"member": "Ir", "note": "Its record has doubts on 2 of 6 places.", "PBEsol": 0.75, "RPBE": 1.02}, {"member": "Pt", "note": "Its record has doubts on 3 of 6 places.", "r²SCAN": 0.25, "PBEsol": 0.2, "RPBE": 0.44}, {"member": "Au", "note": "Its record has doubts on 1 of 6 places.", "r²SCAN": 1.06, "PBEsol": 0.84, "RPBE": 1.17}, {"member": "Bi", "note": "In 1 of 6 places it took a host atom's site. Its record has doubts on 1 of 6 places.", "r²SCAN": 2.29, "PBEsol": 1.8, "RPBE": 2.46}]}, {"quantity": "the mean barrier of the lowest single hop that was found from where it came to rest, in eV", "methods_and_checks": ["Plane-wave PAW DFT, on paths that a learned potential proposed, in cells of 100 to 120 atoms that learned potentials quenched. The other methods are single points on them, and PBEsol's and RPBE's are scaled to their own volumes. This missed its check. It rests on three loose measurements of Cu's activation energy, with a mark of 25% on average. The last probably includes the energy of solution, and our mean top over the element is 58% under it. We found no value that we could use for amorphous Ta–N, Ta–Si–N, Ti–Si–N, W–N or a carbide. In 32 scored cases in metallic glasses the same barrier was on average 53% off, and too low in all. So these single hops' barriers and rates shouldn't be taken for those of long-range diffusion. No solution energy was checked. Sites differ, so in nitrides and carbides a case's mean solution energy has a standard error of about 0.24 eV (34% of its typical size), and its mean barrier one of 0.23 eV (18%). In other hosts those are 0.16 eV (26%) and 0.18 eV (16%)."], "members": [{"member": "Li", "note": "Its record has doubts on 2 of 6 places.", "r²SCAN": 1.09, "PBEsol": 1.11}, {"member": "Be", "note": "Its record has doubts on 2 of 6 places.", "r²SCAN": 1.06, "PBEsol": 1.05, "RPBE": 1.03}, {"member": "B", "note": "Its record has doubts on 1 of 6 places.", "r²SCAN": 1.36, "PBEsol": 1.27}, {"member": "Na", "note": "Its record has doubts on 2 of 6 places.", "r²SCAN": 1.8, "PBEsol": 1.74, "RPBE": 1.67}, {"member": "Mg", "note": "Its record has doubts on 3 of 6 places.", "r²SCAN": 1.24, "PBEsol": 1.22, "RPBE": 1.09}, {"member": "Si", "note": "Its record has doubts on 2 of 6 places.", "r²SCAN": 1.5, "PBEsol": 1.25, "RPBE": 1.36}, {"member": "P", "note": "In 2 of 6 places it took a host atom's site. Its record has doubts on 3 of 6 places.", "r²SCAN": 2.1, "PBEsol": 1.87, "RPBE": 1.91}, {"member": "K", "note": "5 of 6 places gave a value. Its record has doubts on 2 of 6 places.", "r²SCAN": 3.72, "PBEsol": 3.64, "RPBE": 3.45}, {"member": "Ti", "note": "Its record has doubts on 4 of 6 places.", "r²SCAN": 1.66, "RPBE": 1.51}, {"member": "V", "note": "Its record has doubts on 3 of 6 places.", "r²SCAN": 1.21, "PBEsol": 1.08}, {"member": "Cr"}, {"member": "Mn"}, {"member": "Fe"}, {"member": "Co"}, {"member": "Ni"}, {"member": "Cu", "note": "Its record has doubts on 2 of 6 places.", "r²SCAN": 1.07, "PBEsol": 0.93, "RPBE": 0.95}, {"member": "Zn", "note": "Its record has doubts on 1 of 6 places.", "PBEsol": 0.91, "RPBE": 0.98}, {"member": "Ga", "note": "Its record has doubts on 2 of 6 places.", "PBEsol": 1.23, "RPBE": 1.37}, {"member": "Ge", "note": "Its record has doubts on 3 of 6 places.", "PBEsol": 2.01, "RPBE": 2.06}, {"member": "Y", "note": "In 1 of 6 places it took a host atom's site. Its record has doubts on 1 of 6 places.", "r²SCAN": 2.23, "PBEsol": 2.16, "RPBE": 1.95}, {"member": "Zr", "note": "Its record has doubts on 3 of 6 places.", "r²SCAN": 1.49, "PBEsol": 1.65, "RPBE": 1.4}, {"member": "Nb", "note": "Its record has doubts on 1 of 6 places.", "PBEsol": 1.79, "RPBE": 1.67}, {"member": "Mo", "note": "Its record has doubts on 1 of 6 places.", "r²SCAN": 2.06, "PBEsol": 2.04, "RPBE": 1.85}, {"member": "Ru", "note": "Its record has doubts on 2 of 6 places.", "r²SCAN": 1.28, "PBEsol": 1.16, "RPBE": 1.17}, {"member": "Rh", "note": "Its record has doubts on 2 of 6 places.", "r²SCAN": 1.29, "PBEsol": 1.25, "RPBE": 1.18}, {"member": "Pd", "note": "Its record has doubts on 1 of 6 places.", "PBEsol": 1.41, "RPBE": 1.29}, {"member": "Ag", "note": "Its record has doubts on 2 of 6 places.", "r²SCAN": 2.13, "RPBE": 1.91}, {"member": "In", "note": "Its record has doubts on 2 of 6 places.", "r²SCAN": 1.71, "PBEsol": 1.54, "RPBE": 1.55}, {"member": "Sn", "note": "Its record has doubts on 3 of 6 places.", "r²SCAN": 2.25, "PBEsol": 2.0}, {"member": "Sb", "note": "Its record has doubts on 2 of 6 places.", "r²SCAN": 2.81, "PBEsol": 2.58, "RPBE": 2.54}, {"member": "La", "note": "Its record has doubts on 3 of 6 places.", "r²SCAN": 2.33, "PBEsol": 2.18, "RPBE": 1.96}, {"member": "Hf", "note": "Its record has doubts on 3 of 6 places.", "PBEsol": 1.5, "RPBE": 1.33}, {"member": "Ta", "note": "In 1 of 6 places it took a host atom's site. Its record has doubts on 2 of 6 places.", "r²SCAN": 1.53, "PBEsol": 1.4, "RPBE": 1.29}, {"member": "W", "note": "Its record has doubts on 1 of 6 places.", "PBEsol": 1.85, "RPBE": 1.68}, {"member": "Re", "note": "Its record has doubts on 2 of 6 places.", "r²SCAN": 1.58, "PBEsol": 1.27}, {"member": "Ir", "note": "Its record has doubts on 2 of 6 places.", "r²SCAN": 1.42, "PBEsol": 1.38, "RPBE": 1.29}, {"member": "Pt", "note": "Its record has doubts on 3 of 6 places.", "r²SCAN": 1.72, "RPBE": 1.55}, {"member": "Au", "note": "Its record has doubts on 1 of 6 places.", "PBEsol": 1.91}, {"member": "Bi", "note": "In 1 of 6 places it took a host atom's site. Its record has doubts on 1 of 6 places.", "r²SCAN": 3.27, "PBEsol": 2.88, "RPBE": 2.91}]}, {"quantity": "the mean energy at that hop's top, against the guest's element, in eV", "methods_and_checks": ["Plane-wave PAW DFT, on paths that a learned potential proposed, in cells of 100 to 120 atoms that learned potentials quenched. The other methods are single points on them, and PBEsol's and RPBE's are scaled to their own volumes. This missed its check. It rests on three loose measurements of Cu's activation energy, with a mark of 25% on average. The last probably includes the energy of solution, and our mean top over the element is 58% under it. We found no value that we could use for amorphous Ta–N, Ta–Si–N, Ti–Si–N, W–N or a carbide. In 32 scored cases in metallic glasses the same barrier was on average 53% off, and too low in all. So these single hops' barriers and rates shouldn't be taken for those of long-range diffusion. No solution energy was checked. Sites differ, so in nitrides and carbides a case's mean solution energy has a standard error of about 0.24 eV (34% of its typical size), and its mean barrier one of 0.23 eV (18%). In other hosts those are 0.16 eV (26%) and 0.18 eV (16%)."]}]}